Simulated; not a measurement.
{"formula": "InCr2F6", "space_group": "C2", "property": "Bader charges", "method": {"name": "r²SCAN+U (U = 1 eV on Cr), with Bader's analysis of the density", "program": "our DFT code", "known_error": "In our tests on over 100 crystals, our DFT code's and VASP's mean charges of an element differed by 0.01 e in the median, and by about 0.3 e at most, in perchlorates, where our DFT code's match a calculation with all the electrons."}, "notes": ["Sites are numbered by element in the order of the structure's list, and are given only where an element's atoms differ by 0.05 e or more.", "A Bader charge is not an oxidation state: in a salt it's usually smaller, and in an alloy it also counts how the atoms share the space.", "Our own script averages the atoms' charges, and gives any maximum of the density on a bond between two like atoms of a non-metal or metalloid to those atoms.", "The remaining notes are on the crystal's structure and ground state.", "In our tests on five chlorides and bromides, the gap in r²SCAN with a U was up to 1.5 eV too narrow. We have tested no fluoride, whose gap may be several eV too narrow.", "r²SCAN+U can choose the wrong magnetic order, or give one to a crystal that really has none."], "caution": "The crystal's structure or ground state is in some doubt; see the notes after the results.", "values": {"mean_charges_e": {"In": 0.99, "Cr": 1.82, "F": -0.77}, "charges_of_unlike_sites_e": {"Cr1": 2.04, "Cr2": 1.6}, "mean_basin_volumes_Å3": {"In": 31.0, "Cr": 9.4, "F": 15.8}}, "structure": {"cell": {"a": 5.642, "b": 9.044, "c": 5.865, "beta": 91.29}, "sites": [["In", "2a", 0, 0, 0], ["Cr", "2b", 0, 0.3257, 0.5], ["Cr", "2b", 0, 0.662, 0.5], ["F", "4c", 0.1227, 0.49, 0.6835], ["F", "4c", 0.1374, 0.1841, 0.6997], ["F", "4c", 0.2029, 0.815, 0.6568]], "relaxed_in": "r²SCAN+U (U = 1 eV on Cr)", "starting_structure": "a calculated one from the Alexandria database"}, "ground_state": {"method": "r²SCAN+U", "program": "our DFT code", "energy_above_hull_meV_per_atom": 87, "magnetic_order": "antiferromagnetic", "kind_of_order_is_decided_in_this_method": false}, "notes_on_the_results": {"notes": ["The basins leave out 3% of the cell, where the density is under 0.001 electrons per bohr³.", "The remaining notes are on the crystal's structure and ground state.", "The magnetic order is undecided, since the lowest states are too close to rank with confidence.", "The gap depends on the order: in r²SCAN+U and on the same k-points, another state, with a net moment of 7.0 μB per formula unit, has a gap that is 0.12 eV narrower."]}, "run_times": {"this_property": ["Our DFT code, r²SCAN+U single point with Bader charges (18 atoms, 144 k-points, spin-polarised): 51 s on 16 vCPUs (AMD EPYC)."]}}